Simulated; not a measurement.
{"formula": "ScAgAu2Al2", "space_group": "P-3m1", "property": "Bader charges", "method": {"name": "r²SCAN, with Bader's analysis of the density", "program": "our DFT code", "known_error": "In our tests on over 100 crystals, our DFT code's and VASP's mean charges of an element differed by 0.01 e in the median, and by about 0.3 e at most, in perchlorates, where our DFT code's match a calculation with all the electrons."}, "notes": ["A Bader charge is not an oxidation state: in a salt it's usually smaller, and in an alloy it also counts how the atoms share the space.", "Our own script averages the atoms' charges, and gives any maximum of the density on a bond between two like atoms of a non-metal or metalloid to those atoms.", "Electrons between the atoms, as in an electride, count as an atom's unless the density has a maximum there.", "The values leave out spin–orbit coupling."], "structure": {"cell": {"a": 4.446, "c": 6.085}, "sites": [["Sc", "1a", 0, 0, 0], ["Ag", "1b", 0, 0, 0.5], ["Au", "2d", "1/3", "2/3", 0.2422], ["Al", "2d", "1/3", "2/3", 0.7061]], "relaxed_in": "r²SCAN", "starting_structure": "a calculated one from the Alexandria database"}, "values": {"mean_charges_e": {"Sc": 1.62, "Ag": -0.4, "Au": -2.2, "Al": 1.59}, "mean_basin_volumes_Å3": {"Sc": 11.1, "Ag": 18.4, "Au": 28.6, "Al": 8.7}}, "ground_state": {"method": "r²SCAN", "program": "our DFT code", "energy_above_hull_meV_per_atom": 39, "magnetic_order": "none"}, "run_times": {"this_property": ["Our DFT code, r²SCAN single point with Bader charges (6 atoms, 972 k-points): 18 s on 4 vCPUs (AMD EPYC)."]}}